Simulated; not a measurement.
{"formula": "Pb3O(BO3)F", "space_group": "Pbcm", "property": "band gap under pressure", "method": {"name": "r²SCAN+rVV10, from cells of slightly less and more volume with the shape and atoms relaxed, at 0 K", "program": "dft", "known_error": "In our tests of r²SCAN on nine mostly stiff crystals without moments, the gap's dE/d ln V was on average 1.0 eV from the measured one and its dE/dP 7 meV per GPa, though a soft crystal's error per GPa can be many times that."}, "notes": ["The slopes leave out spin–orbit coupling, which can change them.", "The remaining notes are on the crystal's structure and ground state.", "The gap in r²SCAN+rVV10 is typically 20 to 30% too narrow, by our tests.", "With spin–orbit coupling a gap in r²SCAN+rVV10 is usually too narrow, so it needn't be nearer the real one than the gap without."], "caution": "The crystal's structure or ground state is in some doubt; see the notes after the results.", "values": {"gap_slope_with_pressure_meV_per_GPa": -55.6, "gap_slope_with_log_volume_eV": 2.32, "least_direct_gap_slope_with_log_volume_eV": 2.32, "hydrostatic_bulk_modulus_GPa": 41.8}, "structure": {"cell": {"a": 7.541, "b": 6.449, "c": 11.978}, "sites": [["Pb", "4d", 0.1105, 0.0579, 0.25], ["Pb", "8e", 0.3349, 0.5326, 0.1052], ["B", "4c", 0.0237, 0.25, 0], ["O", "4c", 0.2066, 0.25, 0], ["O", "4d", 0.1907, 0.418, 0.25], ["O", "8e", 0.0671, 0.7047, 0.097], ["F", "4d", 0.4324, 0.7978, 0.25]], "relaxed_in": "r²SCAN+rVV10", "starting_structure": "a calculated one from the Materials Project"}, "ground_state": {"method": "r²SCAN+rVV10", "program": "dft", "energy_above_hull_meV_per_atom": 4, "band_gap_eV": 2.57, "band_gap_with_spin_orbit_eV": 2.45, "magnetic_order": "none"}, "notes_on_the_results": {"notes": ["With 2% less and more volume (steps of 0.02 in ln V), and the shape and atoms relaxed, the pressure changes by +0.93 and −0.74 GPa, which is a bulk modulus of 41.8 GPa. Each 1% of volume changes a by 0.50%, b by 0.45% and c by 0.05%.", "The r²SCAN+rVV10 gap changes by −47 meV when squeezed and by +46 meV when stretched, so dE/d ln V is 2.32 eV and dE/dP is −55.6 meV per GPa.", "The gap stays direct, so the least direct gap has nearly the same slope.", "The remaining notes are on the crystal's structure and ground state.", "The ground state's band edges weren't searched for again with spin–orbit coupling, so its gap with that may be too wide."]}, "run_times": {"this_property": ["r²SCAN+rVV10 relaxation in a fixed cell, 6 runs (36 atoms, 90 k-points): from 24 s (1 step) to 82 s (6 steps) on 16 vCPUs (AMD EPYC), summing to 5.7 min.", "r²SCAN+rVV10 single point with band energies, 3 runs (36 atoms, 18 k-points, bands at 33 k-points): 18 s each on 16 vCPUs (AMD EPYC), summing to 54 s.", "Together these used 1.8 vCPU-hours."]}}